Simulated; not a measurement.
{"formula": "AlTiN2", "space_group": "P4/mmm", "property": "core-level binding energy in X-ray photoemission", "of": {"line": "Al 2p3/2"}, "method": {"name": "HSE06 without the valence electrons' spin–orbit coupling, with a core electron lifted to the Fermi level on one atom in a supercell of 64 atoms, and the valence electrons relaxed (ΔSCF)", "program": "dft", "known_error": "In our tests without moments, this calculation in HSE06 missed 25 measured lines of B to Ti by 0.45 eV on average, mostly on the low side."}, "notes": ["The energies are the calculation's own, with no measured line to set their scale. In the supercell, the DFT code's search for a lower state of the electrons was off. Satellites, vibrations and surfaces are left out."], "caution": "The crystal's structure or ground state is in some doubt; see the notes after the results.", "values": {"binding_energy_from_the_fermi_level_eV": 75.49, "counted_from": "the Fermi level"}, "structure": {"cell": {"a": 2.927, "c": 4.204}, "sites": [["Al", "1a", 0, 0, 0], ["Ti", "1d", 0.5, 0.5, 0.5], ["N", "1b", 0, 0, 0.5], ["N", "1c", 0.5, 0.5, 0]], "relaxed_in": "r²SCAN", "starting_structure": "an ordered model of a disordered alloy, made by putting other elements into a structure from the Materials Project or the Crystallography Open Database and relaxing it with the learned potential PET-OMat"}, "ground_state": {"method": "r²SCAN", "program": "dft", "energy_above_hull_meV_per_atom": 267, "magnetic_order": "none"}, "notes_on_the_results": {"notes": ["The same calculation in plain r²SCAN gives 77.01 eV. Part of that difference is the core's own, and alike in all of the element's crystals.", "The remaining notes are on the crystal's structure and ground state.", "Another structure of this formula, one from the Materials Project in space group R-3m, lies 50 meV per atom below the crystal."]}, "run_times": {"this_property": ["HSE06 single point (4 atoms, 720 k-points): 27 s on 16 vCPUs (AMD EPYC).", "HSE06 ΔSCF core-level binding energy from a ground state and a spin-polarised core-hole run (64 atoms, 45 k-points): 19 min on 32 vCPUs (AMD EPYC).", "r²SCAN single point (4 atoms, 720 k-points): 5 s on 4 vCPUs (AMD EPYC).", "r²SCAN ΔSCF core-level binding energy from a ground state and a spin-polarised core-hole run (64 atoms, 45 k-points): 2.1 min on 16 vCPUs (AMD EPYC).", "Together these used 11 vCPU-hours."]}}